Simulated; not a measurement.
{"formula": "TiWC2", "space_group": "R-3m", "property": "Bader charges", "method": {"name": "r²SCAN, with Bader's analysis of the density", "program": "our DFT code", "known_error": "In our tests on over 100 crystals, our DFT code's and VASP's mean charges of an element differed by 0.01 e in the median, and by about 0.3 e at most, in perchlorates, where our DFT code's match a calculation with all the electrons."}, "notes": ["A Bader charge is not an oxidation state: in a salt it's usually smaller, and in an alloy it also counts how the atoms share the space.", "Our own script averages the atoms' charges, and gives any maximum of the density on a bond between two like atoms of a non-metal or metalloid to those atoms.", "Electrons between the atoms, as in an electride, count as an atom's unless the density has a maximum there.", "The values leave out spin–orbit coupling."], "values": {"mean_charges_e": {"Ti": 1.79, "W": 1.72, "C": -1.76}, "mean_basin_volumes_Å3": {"Ti": 7.7, "W": 11.1, "C": 11.0}}, "structure": {"cell": {"a": 3.059, "c": 15.089}, "sites": [["Ti", "3a", 0, 0, 0], ["W", "3b", 0, 0, 0.5], ["C", "6c", 0, 0, 0.2504]], "relaxed_in": "r²SCAN", "starting_structure": "a calculated one from the Alexandria database"}, "ground_state": {"method": "r²SCAN", "program": "our DFT code", "energy_above_hull_meV_per_atom": 110, "magnetic_order": "none"}, "notes_on_the_results": {"notes": ["The remaining notes are on the crystal's structure and ground state.", "The crystal lies 110 meV per atom above another structure of this formula, one from our own calculations in space group P6_3/mmc."]}, "run_times": {"this_property": ["Our DFT code, r²SCAN single point with Bader charges (4 atoms, 5,324 k-points): 21 s on 4 vCPUs (Intel Xeon)."]}}